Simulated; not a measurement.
{"material": "Fm-3m CoSi₂(110) on P6₃/mmc Mo₂GaC(0001)", "family": "joints between two conductors", "design": {"substrate": "Mo2GaC", "film": "CoSi2", "fit": 1}, "method": "One abrupt interface between two stoichiometric slabs in vacuum, at 0 K, with the film strained to the substrate. Indices are on the axes of each space group's standard setting. Each crystal was relaxed beforehand in r²SCAN+rVV10 in VASP. The learned potential PET-MAD ranked its faces and endings, and with D3 chose the arrangement, and but for magnetic metals and some other magnets set the film's thinning and inner displacements and each slab's far face, which DFT holds as they are. r²SCAN+rVV10 in our DFT code (PAW, 480 eV, dipole correction) relaxed up to 6 Å on each side of the interface, and the same atoms of each slab alone, for up to three pairs of endings. The values are those of the pair with the highest work of separation less the cost of its two cuts, which is the potential's less what the bare slabs gain in DFT.", "check_against_measurements": {"summary": "The works were compared with published values for 30 pairs. The 6 pairs of solid elements, whose values rest on estimated surface energies, were 0.27 J/m² off (root mean square), but the 24 of a metal on a carbide, nitride or boride, mostly measured as liquid drops and then raised by 28% (the median by which the solid metals' calculated surface energies exceed their liquids' measured surface tensions), were 1.3 J/m² too high on average, and their differences hardly beat predicting none (1.15 against 1.26 J/m²). The work functions of 41 faces, nearly all of elements, were 0.31 eV off, and 0.11 eV too low on average. Works between other compounds, and the distance, are unchecked. About a fifth of the library was added after this comparison: most of its magnets, ordered alloys and semimetals, every crystal of over 24 atoms, and those with Pr, Nd or a noble gas.", "properties": {"work of separation": {"bar": "missed, with an error in a change of 1.18 J/m², against a bar of 0.45 and 1.44 for predicting no change", "least_change_taken_as_resolved": "1.45 J/m²"}, "contact potential": {"bar": "missed, with an error in a change of 0.41 eV, against a bar of 0.30 and 0.82 for predicting no change", "least_change_taken_as_resolved": "0.45 eV"}}}, "warnings": ["Nothing tests how far the two crystals would react in time, or whether this interface could be grown. Other faces, endings or oxygen contents can give very different values."], "substrate": {"formula": "Mo2GaC", "space_group": "P6_3/mmc", "lattice_lengths_A": [3.046, 3.046, 13.104], "face": "(0001)", "cells_in_the_ending": 1, "outer_planes_before_relaxing": "Mo, C at 1.2 Å, Mo at 2.3 Å", "on_the_relaxed_bare_face": "each element's outermost atom lies at a depth of 0.0 Å for Mo, 1.1 Å for C and 4.4 Å for Ga", "bare_work_function_eV": 4.75}, "film": {"formula": "CoSi2", "space_group": "Fm-3m", "lattice_lengths_A": [5.308, 5.308, 5.308], "face": "(110)", "cells_in_the_ending": 1, "outer_planes_before_relaxing": "CoSi₂, CoSi₂ at 1.9 Å", "on_the_relaxed_bare_face": "each element's outermost atom lies at a depth of 0.0 Å for Co and 0.1 Å for Si", "note": "The lattice lengths are the unstrained crystal's, and the bare levels the strained film's.", "bare_work_function_eV": 5.03}, "fit": "4 cells of CoSi₂(110) on 10 of Mo₂GaC(0001), with [001] along [1-100], in 80.4 Å² and 164 atoms; the film is strained by +1.5% and −0.6% in the plane and −0.1% along its normal", "values": {"work_of_separation_J_per_m2": 4.76, "shortest_distance_across_A": 2.29, "contact_potential_eV": 0.28}, "standard_errors": {}, "definitions": {"work_of_separation_J_per_m2": "The energy to part the interface into two relaxed slabs, with the film still strained.", "shortest_distance_across_A": "The shortest distance between an atom of the substrate and one of the film.", "contact_potential_eV": "The film's work function less the substrate's, on the bare faces that join."}, "search": ["the learned potential PET-MAD, with D3's dispersion, relaxed 32 placings of 2 pairs of endings, and has a work of separation of 5.26 J/m² for this one", "Mo₂GaC ends, before relaxing and in one cell of its face, in Mo, C at 1.2 Å, Mo at 2.3 Å", "CoSi₂ ends, before relaxing and in one cell of its face, in CoSi₂, CoSi₂ at 1.9 Å"], "other_endings": [], "bonding": "shortest distance across 2.29 Å (Co–Mo, the film's atom first); contacts within 1.17 times their covalent radii and 0.7 Å of both atoms' shortest: Co–Mo 12.4 per nm² at 2.29–3.10 Å, Si–Mo 24.9 per nm² at 2.50–3.02 Å", "structure": {"cell_A": [[0.0, 5.276, 0.0], [-15.231, 0.0, 0.0], [0.0, 0.0, 38.4]], "symbols": "Ga Mo C Mo Ga Mo C Mo Ga Mo C Mo Ga Mo C Mo Ga Mo C Mo Ga Mo C Mo Ga Mo C Mo Ga Mo C Mo Ga Mo C Mo Ga Mo C Mo Ga Mo C Mo Ga Mo C Mo Ga Mo C Mo Ga Mo C Mo Ga Mo C Mo Ga Mo C Mo Ga Mo C Mo Ga Mo C Mo Ga Mo C Mo Ga Mo C Mo Co Si Si Co Si Si Co Si Si Co Si Si Co Si Si Co Si Si Co Si Si Co Si Si Co Si Si Co Si Si Co Si Si Co Si Si Co Si Si Co Si Si Co Si Si Co Si Si Co Si Si Co Si Si Co Si Si Co Si Si Co Si Si Co Si Si Co Si Si Co Si Si Co Si Si Co Si Si Co Si Si Co Si Si", "substrate_atoms": 80, "positions_from_the_learned_potential_A": [[-12.18, 1.76, 7.06], [-10.66, 0.89, 9.14], [-12.18, 0.0, 10.31], [-12.18, 1.76, 11.49], [-10.66, 0.88, 13.58], [-12.2, 1.72, 15.73], [-12.21, 0.0, 16.97], [-10.7, 0.9, 18.11], [-13.7, 4.4, 7.06], [-12.18, 3.52, 9.14], [-13.71, 2.64, 10.31], [-13.71, 4.4, 11.49], [-12.18, 3.52, 13.58], [-13.71, 4.39, 15.74], [-13.71, 2.62, 16.94], [-12.1, 3.48, 18.04], [-9.14, 1.76, 7.06], [-7.61, 0.89, 9.14], [-9.14, 0.0, 10.31], [-9.14, 1.76, 11.49], [-7.62, 0.88, 13.58], [-9.12, 1.75, 15.65], [-9.17, 0.01, 16.86], [-7.64, 0.86, 17.97], [-10.66, 4.4, 7.06], [-9.14, 3.52, 9.14], [-10.66, 2.64, 10.31], [-10.66, 4.4, 11.49], [-9.14, 3.52, 13.58], [-10.68, 4.4, 15.69], [-10.64, 2.59, 16.83], [-9.1, 3.5, 17.93], [-6.09, 1.76, 7.06], [-4.57, 0.89, 9.14], [-6.09, 0.0, 10.31], [-6.09, 1.76, 11.49], [-4.57, 0.88, 13.58], [-6.09, 1.78, 15.66], [-6.09, 0.03, 16.8], [-4.54, 0.85, 17.97], [-7.61, 4.4, 7.06], [-6.09, 3.52, 9.14], [-7.62, 2.64, 10.31], [-7.61, 4.4, 11.49], [-6.09, 3.52, 13.58], [-7.62, 4.41, 15.62], [-7.58, 2.66, 16.83], [-6.09, 3.61, 17.98], [-3.04, 1.76, 7.06], [-1.52, 0.89, 9.14], [-3.05, 0.0, 10.31], [-3.04, 1.76, 11.49], [-1.52, 0.88, 13.58], [-3.06, 1.75, 15.65], [-3.01, 0.01, 16.85], [-1.49, 0.89, 18.11], [-4.57, 4.4, 7.06], [-3.04, 3.52, 9.14], [-4.57, 2.64, 10.31], [-4.57, 4.4, 11.49], [-3.05, 3.52, 13.58], [-4.57, 4.41, 15.62], [-4.6, 2.66, 16.83], [-3.08, 3.5, 17.93], [-15.23, 1.76, 7.06], [-13.71, 0.89, 9.14], [-0.0, 0.0, 10.31], [-15.23, 1.76, 11.49], [-13.71, 0.88, 13.58], [-15.21, 1.72, 15.73], [-15.21, 0.0, 16.97], [-13.71, 0.96, 18.18], [-1.52, 4.4, 7.06], [-15.23, 3.52, 9.14], [-1.52, 2.64, 10.31], [-1.52, 4.4, 11.49], [0.0, 3.52, 13.58], [-1.51, 4.4, 15.69], [-1.54, 2.59, 16.83], [-0.08, 3.48, 18.04], [-13.71, 3.14, 31.34], [-0.38, 4.4, 31.28], [-0.39, 1.89, 31.29], [-0.38, 0.51, 29.49], [-13.71, 1.82, 29.51], [-13.71, 4.47, 29.51], [-13.71, 3.14, 27.65], [-0.38, 4.45, 27.62], [-0.38, 1.84, 27.62], [-0.38, 0.5, 25.77], [-13.71, 1.81, 25.77], [-13.71, 4.47, 25.77], [-13.71, 3.17, 23.92], [-0.4, 4.45, 23.92], [-0.38, 1.87, 23.95], [-0.35, 0.56, 22.09], [-13.71, 1.89, 22.06], [-13.71, 4.49, 22.07], [-13.71, 3.22, 20.14], [-0.35, 4.62, 20.25], [-0.29, 1.85, 20.22], [-2.29, 3.14, 31.34], [-4.19, 4.4, 31.28], [-4.19, 1.89, 31.29], [-4.19, 0.51, 29.49], [-2.29, 1.82, 29.51], [-2.29, 4.47, 29.51], [-2.29, 3.14, 27.65], [-4.19, 4.45, 27.62], [-4.19, 1.84, 27.62], [-4.19, 0.5, 25.77], [-2.29, 1.81, 25.77], [-2.29, 4.47, 25.77], [-2.3, 3.14, 23.9], [-4.2, 4.43, 23.91], [-4.18, 1.81, 23.88], [-4.16, 0.44, 21.99], [-2.27, 1.83, 22.04], [-2.25, 4.46, 22.03], [-2.14, 3.16, 20.13], [-4.26, 4.48, 20.06], [-4.05, 1.85, 20.2], [-6.1, 3.14, 31.34], [-8.0, 4.4, 31.28], [-8.0, 1.89, 31.29], [-8.0, 0.51, 29.49], [-6.09, 1.82, 29.51], [-6.09, 4.47, 29.51], [-6.1, 3.14, 27.65], [-8.0, 4.45, 27.62], [-8.0, 1.84, 27.62], [-8.0, 0.5, 25.77], [-6.09, 1.81, 25.77], [-6.09, 4.47, 25.77], [-6.1, 3.12, 23.9], [-7.99, 4.43, 23.91], [-8.0, 1.81, 23.88], [-8.03, 0.44, 21.99], [-6.1, 1.71, 22.1], [-6.09, 4.4, 22.0], [-6.09, 2.95, 20.21], [-7.92, 4.48, 20.06], [-8.13, 1.84, 20.21], [-9.91, 3.14, 31.34], [-11.81, 4.4, 31.28], [-11.81, 1.89, 31.29], [-11.81, 0.51, 29.49], [-9.9, 1.82, 29.51], [-9.9, 4.47, 29.51], [-9.9, 3.14, 27.65], [-11.81, 4.45, 27.62], [-11.81, 1.84, 27.62], [-11.81, 0.5, 25.77], [-9.9, 1.81, 25.77], [-9.9, 4.47, 25.77], [-9.89, 3.14, 23.9], [-11.79, 4.45, 23.92], [-11.81, 1.87, 23.95], [-11.84, 0.56, 22.09], [-9.92, 1.83, 22.04], [-9.94, 4.46, 22.03], [-10.04, 3.16, 20.13], [-11.83, 4.62, 20.25], [-11.89, 1.85, 20.22]], "relaxed_positions_A": [[-12.18, 1.76, 7.06], [-10.66, 0.89, 9.14], [-12.18, 0.0, 10.31], [-12.18, 1.76, 11.49], [-10.66, 0.88, 13.58], [-12.2, 1.74, 15.71], [-12.2, 0.02, 16.92], [-10.7, 0.89, 18.08], [-13.7, 4.4, 7.06], [-12.18, 3.52, 9.14], [-13.71, 2.64, 10.31], [-13.71, 4.4, 11.49], [-12.18, 3.52, 13.58], [-13.71, 4.39, 15.72], [-13.71, 2.63, 16.91], [-12.13, 3.5, 18.04], [-9.14, 1.76, 7.06], [-7.61, 0.89, 9.14], [-9.14, 0.0, 10.31], [-9.14, 1.76, 11.49], [-7.62, 0.88, 13.58], [-9.15, 1.75, 15.66], [-9.16, 0.0, 16.82], [-7.65, 0.83, 17.95], [-10.66, 4.4, 7.06], [-9.14, 3.52, 9.14], [-10.66, 2.64, 10.31], [-10.66, 4.4, 11.49], [-9.14, 3.52, 13.58], [-10.68, 4.4, 15.68], [-10.67, 2.61, 16.85], [-9.09, 3.52, 17.92], [-6.09, 1.76, 7.06], [-4.57, 0.89, 9.14], [-6.09, 0.0, 10.31], [-6.09, 1.76, 11.49], [-4.57, 0.88, 13.58], [-6.09, 1.78, 15.68], [-6.09, 0.02, 16.77], [-4.54, 0.83, 17.95], [-7.61, 4.4, 7.06], [-6.09, 3.52, 9.14], [-7.62, 2.64, 10.31], [-7.61, 4.4, 11.49], [-6.09, 3.52, 13.58], [-7.62, 4.4, 15.6], [-7.58, 2.66, 16.83], [-6.09, 3.63, 18.01], [-3.04, 1.76, 7.06], [-1.52, 0.89, 9.14], [-3.05, 0.0, 10.31], [-3.04, 1.76, 11.49], [-1.52, 0.88, 13.58], [-3.04, 1.75, 15.66], [-3.03, 0.0, 16.82], [-1.48, 0.89, 18.08], [-4.57, 4.4, 7.06], [-3.04, 3.52, 9.14], [-4.57, 2.64, 10.31], [-4.57, 4.4, 11.49], [-3.05, 3.52, 13.58], [-4.56, 4.4, 15.6], [-4.6, 2.66, 16.83], [-3.09, 3.52, 17.92], [-15.23, 1.76, 7.06], [-13.71, 0.89, 9.14], [-0.0, 0.0, 10.31], [-15.23, 1.76, 11.49], [-13.71, 0.88, 13.58], [-15.21, 1.74, 15.71], [-15.22, 0.02, 16.92], [-13.71, 0.97, 18.13], [-1.52, 4.4, 7.06], [-15.23, 3.52, 9.14], [-1.52, 2.64, 10.31], [-1.52, 4.4, 11.49], [0.0, 3.52, 13.58], [-1.5, 4.39, 15.68], [-1.52, 2.61, 16.85], [-0.05, 3.5, 18.04], [-13.71, 3.14, 31.39], [-0.38, 4.39, 31.33], [-0.38, 1.88, 31.34], [-0.38, 0.5, 29.54], [-13.71, 1.81, 29.56], [-13.71, 4.46, 29.56], [-13.71, 3.13, 27.7], [-0.38, 4.44, 27.66], [-0.38, 1.83, 27.66], [-0.38, 0.5, 25.82], [-13.71, 1.8, 25.82], [-13.71, 4.46, 25.82], [-13.71, 3.15, 23.96], [-0.39, 4.45, 23.95], [-0.38, 1.85, 23.96], [-0.35, 0.52, 22.1], [-13.71, 1.87, 22.09], [-13.71, 4.45, 22.08], [-13.71, 3.16, 20.14], [-0.37, 4.57, 20.27], [-0.31, 1.82, 20.23], [-2.29, 3.14, 31.39], [-4.19, 4.39, 31.33], [-4.19, 1.88, 31.34], [-4.19, 0.5, 29.54], [-2.28, 1.81, 29.56], [-2.28, 4.46, 29.56], [-2.29, 3.13, 27.7], [-4.19, 4.44, 27.66], [-4.19, 1.83, 27.66], [-4.19, 0.5, 25.82], [-2.29, 1.8, 25.82], [-2.29, 4.46, 25.82], [-2.3, 3.14, 23.94], [-4.2, 4.43, 23.93], [-4.18, 1.8, 23.92], [-4.16, 0.45, 22.03], [-2.26, 1.82, 22.06], [-2.25, 4.44, 22.04], [-2.17, 3.12, 20.13], [-4.25, 4.49, 20.09], [-4.08, 1.81, 20.21], [-6.1, 3.14, 31.39], [-8.0, 4.39, 31.33], [-8.0, 1.88, 31.34], [-8.0, 0.5, 29.54], [-6.09, 1.81, 29.56], [-6.09, 4.46, 29.56], [-6.09, 3.13, 27.7], [-8.0, 4.44, 27.66], [-8.0, 1.83, 27.66], [-8.0, 0.5, 25.82], [-6.09, 1.8, 25.82], [-6.09, 4.46, 25.82], [-6.09, 3.12, 23.93], [-7.99, 4.43, 23.93], [-8.01, 1.8, 23.92], [-8.02, 0.45, 22.03], [-6.09, 1.73, 22.12], [-6.09, 4.4, 22.02], [-6.09, 2.97, 20.2], [-7.94, 4.49, 20.09], [-8.11, 1.81, 20.21], [-9.9, 3.14, 31.39], [-11.81, 4.39, 31.33], [-11.81, 1.88, 31.34], [-11.8, 0.5, 29.54], [-9.9, 1.81, 29.56], [-9.9, 4.46, 29.56], [-9.9, 3.13, 27.7], [-11.8, 4.44, 27.66], [-11.8, 1.83, 27.66], [-11.8, 0.5, 25.82], [-9.9, 1.8, 25.82], [-9.9, 4.46, 25.82], [-9.89, 3.14, 23.94], [-11.8, 4.45, 23.95], [-11.81, 1.85, 23.96], [-11.83, 0.52, 22.1], [-9.92, 1.82, 22.06], [-9.93, 4.44, 22.04], [-10.02, 3.12, 20.13], [-11.81, 4.57, 20.27], [-11.88, 1.82, 20.23]], "largest_force_eV_per_A": 0.067}, "run_times": ["structure search with the learned potential PET-MAD and D3 (164 atoms): 396 s on 16 vCPUs (AMD EPYC).", "r²SCAN+rVV10 relaxation of a slab in our DFT code, 3 runs (80 to 164 atoms): 66 to 791 s each on 16 vCPUs (AMD EPYC, Intel Xeon).", "r²SCAN+rVV10 single point of a slab in our DFT code, 3 runs (80 to 164 atoms): 29 to 255 s each on 16 vCPUs (AMD EPYC)."]}